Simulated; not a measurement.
{"formula": "Rb2LuF4", "space_group": "I4/mmm", "property": "relaxed structure and formation energy", "method": {"name": "r²SCAN+rVV10", "program": "dft", "known_error": "On layered crystals in our tests, it missed measured formation enthalpies by 0.08 eV per atom and volumes by 1.9% on average; but in 131 F-rich crystals, r²SCAN+rVV10, mostly without a U, made every volume smaller than the measured one, by 6% on average. Its competing phases and elements may have used any of our builds. Put on one zero, their energies agreed within 0.13 meV per atom in nine of ten, but about one magnetic run in fifty ended in another state."}, "notes": ["A learned potential took the relaxation's first steps, and DFT finished it. No distortion of lower symmetry was looked for, except any that an order of spins or orbitals brings, so the crystal may be unstable against one.", "The hull is built from a list of measured and predicted phases of these elements, in the same method. Most of those were relaxed by a learned potential and then loosely by DFT, which in a few left the potential's cell as it was.", "The states at the Fermi level are averaged over about 0.1 eV.", "A label such as F1 counts that element's sites, in the structure's order.", "The formation energy is relative to bcc Rb, hcp Lu (ferromagnetic in r²SCAN+rVV10, unlike the real metal; the moments lower that metal by about 25 meV per Lu atom) and F₂ molecules.", "Our list of phases has no other structure of this formula, so none was compared."], "values": {"formation_energy_eV_per_atom": -3.311, "energy_above_hull_meV_per_atom": 124, "cohesive_energy_eV_per_atom": 4.71, "band_gap_eV": 0.0, "states_at_fermi_level_per_eV_per_atom": 0.14, "unenhanced_sommerfeld_coefficient_mJ_per_K2_per_mol_of_atoms": 0.34, "density_g_per_cm3": 3.69, "volume_Å3_per_atom": 27.12, "magnetic_order": "none", "dimensions_of_bonding": 2, "is_polar": false, "nearest_neighbours_Å": {"Lu–F": 2.1, "Rb–F": 3.15}, "neighbours": {"Rb": "4 F at 3.15 Å [RbF₄, all to one side, with angles of 85 and 145°; 4 more F at 3.71 Å]", "Lu": "6 F (2 at 2.10 and 4 at 2.13 Å) [LuF₆ octahedron]", "F1": "2 Lu at 2.13 Å (180° apart)", "F2": "1 Lu at 2.10 Å and 4 Rb at 3.15 Å"}, "lowest_mixture_of_other_formulas": [{"formula": "Rb2LuF5", "space_group": "Pnma", "share_of_atoms": 0.914, "formation_energy_eV_per_atom": -3.757, "structure_is_by_analogy": true}, {"formula": "Rb", "share_of_atoms": 0.057}, {"formula": "Lu", "share_of_atoms": 0.029}], "energy_above_that_mixture_meV_per_atom": 124}, "structure": {"cell": {"a": 4.25, "c": 21.021}, "sites": [["Rb", "4e", 0, 0, 0.3555], ["Lu", "2a", 0, 0, 0], ["F", "4c", 0, 0.5, 0], ["F", "4e", 0, 0, 0.0998]], "relaxed_in": "r²SCAN+rVV10", "before_relaxation": {"source": "a calculated one from the Alexandria database", "space_group": "I4/mmm", "cell": {"a": 4.269, "c": 21.004}, "sites": [["Rb", "4e", 0, 0, 0.3496], ["Lu", "2a", 0, 0, 0], ["F", "4c", 0, 0.5, 0], ["F", "4e", 0, 0, 0.0998]]}}, "notes_on_the_results": {"notes": ["Through its 6 F, Lu shares corners with 4 Lu (Lu–F–Lu 180°). That count leaves out Rb.", "The strongest bonds, judged by their lengths, form layers, and the shortest contact between those is Rb–Rb at 5.36 Å.", "No lower state came from starting with parallel spins. The first, coarse run had moments, which died in the relaxation."]}, "run_times": {"relaxation_and_ground_state": ["The learned potential PET-MAD, first guess at the structure, which DFT may not use (7 atoms): 11 s on 4 vCPUs (Intel Xeon).", "r²SCAN+rVV10 single point, 4 runs (7 atoms): from 8 s to 13 s (both of those: 100 k-points, spin-polarised, light settings) on 4 vCPUs (Intel Xeon), summing to 42 s.", "r²SCAN+rVV10 relaxation, 2 runs (7 atoms): 11 s (512 k-points, 5 steps) and 13 s (243 k-points, spin-polarised, 6 steps) on 16 vCPUs (Intel Xeon).", "r²SCAN+rVV10 single point with band energies (7 atoms, 243 k-points, bands at 119 k-points): 6 s on 16 vCPUs (Intel Xeon).", "Together these used 12 vCPU-minutes."]}}